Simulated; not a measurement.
{"formula": "CsPbF3", "space_group": "R3c", "property": "band gap", "method": {"name": "HSE06, without phonons or spin–orbit coupling, but for the values that name the coupling", "program": "dft", "known_error": "In our tests on ten halides of Tl or Pb, HSE06 without spin–orbit coupling missed the measured gap by 0.3 eV on average, either way."}, "notes": ["HSE06's band edges were sought on its k-mesh, at points where the ground state's bands lie at or near their edges, and where its own levels pointed to a narrower gap. So a place that symmetry doesn't fix is usually taken from those bands, and is only rough.", "The change that spin–orbit coupling makes to the gap is from HSE06 made self-consistent with it.", "In our tests on five halides of Tl or Pb, HSE06's gap with the coupling was 0.4 to 1.0 eV narrower than the measured one.", "Coordinates of k are in the reciprocal axes of the conventional cell."], "structure": {"cell": {"a": 6.911, "c": 16.019}, "sites": [["Cs", "6a", 0, 0, 0], ["Pb", "6a", 0, 0, 0.2495], ["F", "18b", 0.04, 0.4622, 0.008]], "relaxed_in": "r²SCAN", "starting_structure": "a measured one from the Crystallography Open Database"}, "values": {"band_gap_eV": 4.77, "gap_type": "indirect, but nearly direct", "valence_top_at": "Γ", "conduction_bottom_at": "near k = (0.06, 0.05, 0.03)", "least_direct_gap_eV": 4.78, "least_direct_gap_at": "Γ", "band_gap_with_spin_orbit_eV": 3.74, "least_direct_gap_with_spin_orbit_eV": 3.77}, "ground_state": {"method": "r²SCAN", "program": "dft", "energy_above_hull_meV_per_atom": 0, "band_gap_eV": 4.1, "band_gap_with_spin_orbit_eV": 3.08, "magnetic_order": "none"}, "notes_on_the_results": {"notes": ["At their nearest, the two edges' k-points lie 0.09 Å⁻¹ apart."]}, "run_times": {"this_property": ["HSE06 single point with band energies, 2 runs (10 atoms): 11 s (16 k-points, bands at 3 k-points) and 14 s (3×3×3 k-mesh, bands at 4 k-points) on 16 vCPUs.", "HSE06+SOC single point with band energies (10 atoms, 16 k-points, bands at 3 k-points): 71 s on 16 vCPUs (AMD EPYC).", "Together these used 26 vCPU-minutes."]}}